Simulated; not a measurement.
{"formula": "Ni7Ge", "space_group": "P-6m2", "property": "magnetic ground state among collinear orders", "method": {"name": "r²SCAN", "program": "dft", "known_error": "On metals of V to Ni other than oxides and halides in our tests, it told rightly whether a magnet has a net moment or is an antiferromagnet in 82 of 96, made strong magnets' net moments 14% too large on average, and gave moments to 13 of 22 that have no magnetic order. Its competing phases and elements may have used one too. Put on one zero, their energies agreed within 0.13 meV per atom in nine of ten, but about one magnetic run in fifty ended in another state."}, "notes": ["The moments are spins alone, and a site's is that within a sphere whose radius is about 0.4 of its atom's shortest bond.", "A label such as Ni1 counts that element's sites, in the structure's order.", "Moments that are too large can reverse the polarisation's sign, as they do in iron.", "In our tests r²SCAN made most magnetic metals' net moments too large, a few by over half. A weak moment can be several times too large, and even a large one may not be real."], "caution": "Some of these results are doubtful; see the notes after them.", "values": {"magnetic_order": "ferromagnetic", "kind_of_order_is_decided_in_this_method": true, "net_moment_μB_per_formula_unit": 3.77, "magnetisation_T": 0.51, "site_moments_μB": {"Ni1": 0.8, "Ni2": 0.59, "Ni3": 0.52}, "spin_polarisation_at_fermi_level_percent": -72, "list_of_orders": [{"order": "parallel spins", "energy_meV_per_magnetic_atom": 0}, {"order": "spins opposed in none of the Ni1–Ni2 pairs at 2.48 Å and half of the Ni1–Ni3 pairs at 2.48 Å (0.2 to 0.8 μB on Ni)", "energy_meV_per_magnetic_atom": 15.9}, {"order": "spins opposed in all of the Ni1–Ni2 pairs at 2.48 Å and half of the Ni1–Ni3 pairs at 2.48 Å (0.2 to 0.4 μB on Ni)", "energy_meV_per_magnetic_atom": 31}]}, "structure": {"cell": {"a": 4.951, "c": 4.074}, "sites": [["Ni", "1a", 0, 0, 0], ["Ni", "3j", 0.5031, 0.4969, 0], ["Ni", "3k", 0.8344, 0.1656, 0.5], ["Ge", "1d", "1/3", "2/3", 0.5]], "relaxed_in": "r²SCAN", "starting_structure": "a calculated one from the Alexandria database"}, "ground_state": {"method": "r²SCAN", "program": "dft", "energy_above_hull_meV_per_atom": 53}, "notes_on_the_results": {"notes": ["By their coarse meshes of k-points, the list's energies can be several meV off.", "The polarisation is averaged over about 0.1 eV, and is negative since it favours the minority spin.", "Another structure of this formula, one from Alexandria in space group Fm-3m, lies 32 meV per atom below the crystal.", "This is the lowest state found from 12 collinear starts. The list's distances and energies, per Ni, are from rougher runs with fewer k-points, on the structure relaxed from parallel spins. With the two compared states relaxed and with the full k-points, the best other state lies 15.7 meV per Ni higher. The list leaves out further states, from +34 up."]}}